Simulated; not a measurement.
{"formula": "TlPd2F5", "space_group": "Imma", "property": "altermagnetism and spin splitting", "method": {"name": "r²SCAN", "program": "dft", "known_error": "Its classing of a given order agreed with a second analysis for all 137 antiferromagnets in our tests, and r²SCAN overstated the largest splitting by 40% in the one metal that we set against photoemission (Yang et al., arXiv:2405.12575)."}, "notes": ["These values belong to the calculated collinear order, which may well not be the real one, and another order would have others.", "The remaining notes are on the crystal's structure and ground state.", "r²SCAN can choose the wrong magnetic order, or give one to a crystal that really has none."], "caution": "The crystal's structure or ground state is in some doubt; see the notes after the results.", "values": {"is_altermagnet": true, "largest_spin_moment_within_a_sphere_μB": 1.35, "wave_type": "d", "mean_splitting_in_the_top_1_eV_of_filled_states_eV": 0.047, "mean_splitting_in_the_bottom_1_eV_of_empty_states_eV": 0.085, "largest_splitting_in_those_filled_states_eV": 0.353, "is_clearly_below_other_sorts_of_order": null, "best_other_order_less_best_altermagnet_meV_per_magnetic_atom": 1.3}, "structure": {"cell": {"a": 6.254, "b": 7.756, "c": 10.651}, "sites": [["Tl", "4e", 0, 0.25, 0.6026], ["Pd", "4a", 0, 0, 0], ["Pd", "4c", 0.25, 0.25, 0.25], ["F", "4e", 0, 0.25, 0.9114], ["F", "16j", 0.2323, 0.0708, 0.3809]], "relaxed_in": "r²SCAN", "starting_structure": "a calculated one, made by putting other elements into a structure from the Materials Project or the Crystallography Open Database and relaxing it with the learned potential PET-OMat"}, "ground_state": {"method": "r²SCAN", "program": "dft", "energy_above_hull_meV_per_atom": 11, "magnetic_order": "antiferromagnetic"}, "notes_on_the_results": {"notes": ["In the calculated order, spins are opposed in all of the Pd1–Pd1 pairs at 3.88 Å. An element's sites are numbered as they come in the structure. The real crystal's pattern can be another.", "It is an altermagnet, of d-wave type. No translation or inversion takes one spin's atoms to the other's, but a twofold rotation does. So the two spins' bands are split, with a sign that changes across two surfaces through Γ. Of the orders that were searched, the best that isn't an altermagnet lies 1.3 meV per magnetic atom higher. That compares the best order of each sort on the structure and k-points of the search's rougher runs, and so leaves out what each gains by relaxing. The two oppose about the same shares of the near pairs of spins, so a list of orders by those shares may show them as one. An order that alternates from cell to cell is no altermagnet. For each of the 4 distinct ways to double the cell, the one that is most like this order was also run, with no atom moved from this order's own relaxed structure. The lowest of those, which alternates across the (101) planes, lies 1.3 meV per magnetic atom higher. The energy that is given for the best other order counts the lowest of the doubled cells too.", "The splittings leave out spin–orbit coupling, and are between each band and the same band of the other spin at its k-point. A mean splitting is over a mesh of 251 k-points that is skewed to keep off the planes where symmetry allows no splitting. The largest splitting found in the top 1 eV of the filled states is 0.35 eV, between −1.06 and −0.71 eV from the valence top, at the zone-boundary point k = (0, 0.5, 0.5). Bands are paired in order of energy, which understates a splitting where they cross. Here k is in the reciprocal axes of the conventional cell.", "The remaining notes are on the crystal's structure and ground state.", "Without a U, the gap in r²SCAN of a compound with moments on an open d shell can be several times too narrow."]}, "run_times": {"this_property": ["r²SCAN single point with band energies (16 atoms, 144 k-points, bands at 125 k-points, spin-polarised): 51 s on 16 vCPUs (Intel Xeon).", "r²SCAN single point, 5 runs (spin-polarised): from 19 s (16 atoms, 128 k-points) to 70 s (32 atoms, 64 k-points) on 16 vCPUs (Intel Xeon), summing to 3.8 min.", "Together these used 75 vCPU-minutes."]}}